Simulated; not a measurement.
{"formula": "Ag3(AsF6)F2", "space_group": "C222", "property": "effective masses", "method": {"name": "r²SCAN+rVV10 without spin–orbit coupling or phonons, as the bare bands' conductivity masses, averaged over each edge's carriers at 300 K", "program": "The DFT code and BoltzTraP2 26.3.1"}, "notes": ["A carrier's mass is the harmonic mean over directions.", "The distance to the next band is the least at one k-point, among the states within 0.1 eV of the edge.", "Values are capped at 50 mₑ. A heavier mass is only rough, and the interpolation's noise can make it far too light.", "The remaining notes are on the crystal's structure and ground state.", "r²SCAN+rVV10 puts Cu's and Ag's filled d levels too high, so such a compound's gap is typically 1 to 2 eV too narrow, and can close."], "caution": "Some of these results are doubtful; see the notes after them.", "values": {"electron_mass_mₑ": 0.72, "electron_masses_by_direction_mₑ": {"along b": 0.62, "along c": 0.77, "along a": 0.81}, "electron_density_of_states_mass_mₑ": 0.72, "effective_density_of_conduction_states_at_300_K_per_cm3": 1.5e+19, "conduction_bottom_at": "Γ", "distance_to_the_next_conduction_band_eV": 1.67, "hole_mass_mₑ": 7.4, "hole_masses_by_direction_mₑ": {"along a": 3.6, "along c": 8.8, "along b": "over 50"}, "hole_density_of_states_mass_mₑ": 9.7, "effective_density_of_valence_states_at_300_K_per_cm3": 7.6e+20, "valence_top_at": "Γ", "distance_to_the_next_valence_band_eV": 0.22}, "structure": {"cell": {"a": 5.599, "b": 7.609, "c": 8.836}, "sites": [["Ag", "2a", 0, 0, 0], ["Ag", "4k", 0.25, 0.25, 0.7956], ["As", "2d", 0, 0, 0.5], ["F", "4g", 0, 0.2781, 0], ["F", "4h", 0, 0.2266, 0.5], ["F", "8l", 0.2197, -0.0043, 0.6409]], "relaxed_in": "r²SCAN+rVV10", "starting_structure": "a calculated one from the Alexandria database"}, "ground_state": {"method": "r²SCAN+rVV10", "program": "dft", "energy_above_hull_meV_per_atom": 116, "magnetic_order": "none"}, "notes_on_the_results": {"notes": ["Holes, whose edge lies at Γ: 3.59 mₑ along a, 8.77 along c and 77 along b, with a harmonic mean of 7.40. Their density-of-states mass, with all bands and valleys, is 9.72 mₑ. At the edge's own wavevector, the next band lies 0.38 eV lower. Among the states within 0.1 eV of the edge, that vertical distance falls to about 0.22 eV.", "The gap of these bands, 1.69 eV, is well under HSE06's with spin–orbit coupling, 3.06, so their edges may be other states than the real ones, or have other shapes.", "The remaining notes are on the crystal's structure and ground state.", "The crystal's relaxation moved far from the starting structure.", "The crystal's strongest bonds, judged by their lengths, formed layers before its relaxation, and now form a three-dimensional network."], "on_the_method": {"known_error": "We have no test on bands as narrow as its holes', whose masses depend strongly on the functional, and whose real carriers often hop as small polarons."}}, "run_times": {"this_property": ["r²SCAN+rVV10 single point with band energies (12 atoms, 48 k-points, bands at 60 k-points): 23 s on 4 vCPUs (AMD EPYC).", "r²SCAN+rVV10 single point with band energies, 4 runs (12 atoms, 48 k-points): from 13 s (bands at 97 k-points) to 29 s (bands at 320 k-points) on 16 vCPUs (AMD EPYC), summing to 88 s.", "BoltzTraP2, band interpolation and Boltzmann transport (12 atoms, 4 bands, 369 irreducible k-points): 4 s on 4 vCPUs (AMD EPYC).", "Together these used 25 vCPU-minutes."]}}